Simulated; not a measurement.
{"formula": "SrHgPb", "space_group": "P6_3mc", "property": "surface energy and work function", "of": {"face": "(1 0 -1 0)", "termination": "half a plane of Sr, with HgPb at 1.46 Å beneath it as cut"}, "method": {"name": "r²SCAN on a slab", "program": "dft", "known_error": "In our r²SCAN tests, work functions were 0.2 eV too low on average and up to 0.7 (37 faces of 16 crystals), and five elements' mean surface energies within 21% of measurement; compounds' are untested."}, "notes": ["The surface stress is rough: in our test on one face of a metal, it went from 0.8 to 1.9 N/m with the mesh and the thickness.", "The cut leaves half of one plane on each side, and a face that ends in a whole plane can have very different values.", "The cut breaks 14.3 Sr–Hg (3.33 to 3.87 Å), 14.3 Sr–Pb (3.41 to 3.76 Å), 4.8 Hg–Pb (3.01 Å) and 4.8 Sr–Sr (4.15 Å) bonds per nm², for the two new faces together.", "The slab is bare and stoichiometric. A learned potential (PET-OMat) chose its cut and starting positions, from which r²SCAN relaxed it, with its middle held. A reconstruction may have been missed, and no other thickness was tried.", "The values leave out spin–orbit coupling."], "caution": "The crystal's structure or ground state is in some doubt; see the notes after the results.", "structure": {"cell": {"a": 5.047, "c": 8.3}, "sites": [["Sr", "2a", 0, 0, 0], ["Hg", "2b", "1/3", "2/3", 0.1933], ["Pb", "2b", "1/3", "2/3", 0.7864]], "relaxed_in": "r²SCAN", "starting_structure": "a calculated one from the Materials Project", "slab": {"atoms": 24, "thickness_A": 17.5, "surface_cell": {"a": 5.05, "b": 8.3, "gamma": 90.0}}}, "values": {"surface_energy_J_per_m2": 0.72, "work_function_eV": 2.37, "tensile_surface_stress_averaged_over_directions_N_per_m": 0.2, "outer_atoms_move_out_from_slab_middle_A": {"Sr": -0.41}}, "ground_state": {"method": "r²SCAN", "program": "dft", "energy_above_hull_meV_per_atom": 0, "magnetic_order": "none"}, "notes_on_the_results": {"notes": ["Another cut of this face gives 0.75 J/m², as the mean of its two sides.", "The remaining notes are on the crystal's structure and ground state.", "Learned potentials relaxed some other structures of this formula and put them higher, and DFT didn't calculate them, so one may still be lower.", "Spin–orbit coupling takes the ground state's density of states at the Fermi level from 0.12 to 0.16 per eV per atom."]}, "run_times": {"this_property": ["The learned potential PET-OMat, first guess at the structure, which DFT may not use (6 atoms): 10 s on 4 vCPUs (AMD EPYC).", "The learned potential PET-OMat, screening and relaxations of candidate slabs, 3 runs (at most 112 atoms): from 29 s (1 face) to 4.2 min (12 faces) on 16 vCPUs (AMD EPYC), summing to 5.7 min.", "r²SCAN relaxation in a fixed cell, 6 runs (cell with vacuum): from 13 s (12 atoms, 64 k-points, 4 steps) to 9.4 min (60 atoms, 12 k-points, 14 steps) on 16 vCPUs (AMD EPYC), summing to 16 min.", "r²SCAN single point, 7 runs: from 31 s (12 atoms, 616 k-points) to 4.4 min (60 atoms, 30 k-points, cell with vacuum) on 16 vCPUs, summing to 10 min.", "r²SCAN single point, 4 runs: from 30 s (6 atoms, 968 k-points) to 2.0 min (6 atoms, 1,210 k-points) on 4 vCPUs (AMD EPYC), summing to 4.8 min.", "Together these used 8.9 vCPU-hours.", "These runs were for 6 cuts of its faces together."]}}